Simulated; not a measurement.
{"formula": "Sr3Ge2P4", "space_group": "P2_1/c", "property": "phonon spectrum", "method": {"name": "harmonic phonons by finite displacements in r²SCAN+rVV10", "program": "The DFT code for the forces and phonopy 4.13 for the interpolation, with our own scripts for the force constants and sums", "known_error": "In our tests of r²SCAN on insulators without moments, the highest optical frequency at Γ, without any longitudinal shift, was typically 1.3% from the measured one (91 crystals) and the entropy at 298 K 1.2% (62), with nine in ten within about 6 and 4%, but one soft polar mode was 30% too low."}, "notes": ["The force constants are from frozen waves at 8 distinct wavevectors, on a superlattice that is at least 14 Å across.", "The LO–TO splitting is from Born charges and ε∞ found by perturbation theory with r²SCAN.", "The optical frequencies at Γ are without the shift of the longitudinal modes.", "The sums over the modes are given whether or not the crystal survives to each temperature, and leave out anharmonicity and thermal expansion.", "An instability between the calculated wavevectors could be missed, as could a weak one to a uniform strain.", "The Debye temperature is that of a Debye spectrum with the same mean frequency, and can lie far from the usual one, which rests on the sound waves.", "The dispersion's lines are in the reciprocal axes of the conventional cell, and run from Γ up to the wave that doubles the primitive cell. A point with * is interpolated, which is least sure for the lowest branches, and can make a real mode imaginary. At ζ = 0 the longitudinal modes have their shift for that direction. Only the lowest and the highest modes are listed, and … stands for the rest.", "Wavevectors q are in the reciprocal axes of the conventional cell.", "The remaining notes are on the crystal's structure and ground state.", "The gap in r²SCAN+rVV10 is typically 20 to 30% too narrow, by our tests."], "structure": {"cell": {"a": 7.447, "b": 18.101, "c": 7.25, "beta": 112.02}, "sites": [["Sr", "4e", 0.2163, 0.1845, 0.0108], ["Sr", "4e", 0.2566, 0.0645, 0.5118], ["Sr", "4e", 0.261, 0.5581, 0.5051], ["Ge", "4e", 0.212, 0.6274, 0.0263], ["Ge", "4e", 0.3138, 0.7411, 0.9088], ["P", "4e", 0.0105, 0.5604, 0.7577], ["P", "4e", 0.048, 0.6853, 0.2187], ["P", "4e", 0.4904, 0.5685, 0.2374], ["P", "4e", 0.4959, 0.7006, 0.718]], "relaxed_in": "r²SCAN+rVV10", "starting_structure": "a measured one from the Crystallography Open Database"}, "values": {"has_imaginary_modes": false, "highest_frequency_cm-1": 377, "optical_frequencies_at_gamma_cm-1": [48, 50, 64, 65, 77, 81, 81, 83, 86, 88, 91, 92, 92, 94, 96, 96, 99, 100, 103, 103, 104, 104, 104, 108, 110, 111, 112, 112, 112, 114, 115, 116, 118, 118, 120, 121, 124, 124, 125, 129, 134, 139, 143, 145, 150, 150, 157, 158, 158, 160, 161, 176, 177, 200, 203, 204, 206, 207, 212, 217, 218, 218, 220, 221, 222, 225, 226, 226, 229, 231, 234, 237, 241, 241, 243, 247, 252, 254, 261, 267, 273, 287, 288, 290, 290, 303, 304, 305, 306, 307, 308, 310, 313, 322, 331, 333, 333, 337, 338, 339, 340, 347, 353, 353, 354], "highest_longitudinal_frequency_at_gamma_cm-1": 377, "frequencies_at_zone_boundary_cm-1": {"q = (0, 1/2, 0)": [26, 26, 34, 34, 46, 46, 69, 69, 81, 81, 85, 85, 90, 90, 92, 92, 94, 94, 100, 100, 101, 101, 103, 103, 104, 104, 109, 109, 112, 112, 114, 114, 116, 116, 118, 118, 121, 121, 123, 123, 127, 127, 128, 128, 140, 140, 147, 147, 154, 154, 158, 158, 162, 162, 177, 177, 202, 202, 204, 204, 211, 211, 217, 217, 220, 220, 222, 222, 224, 224, 231, 231, 235, 235, 240, 240, 245, 245, 252, 252, 259, 259, 273, 273, 289, 289, 290, 290, 303, 303, 305, 305, 308, 308, 312, 312, 332, 332, 333, 333, 339, 339, 340, 340, 353, 353, 354, 354], "q = (1/2, 0, 1/2)": [54, 54, 61, 61, 72, 72, 78, 78, 80, 80, 82, 82, 82, 82, 86, 86, 91, 91, 94, 94, 95, 95, 97, 97, 101, 101, 106, 106, 109, 109, 110, 110, 118, 118, 122, 122, 125, 125, 127, 127, 132, 132, 137, 137, 140, 140, 143, 143, 150, 150, 156, 156, 163, 163, 169, 169, 198, 198, 204, 204, 213, 213, 216, 216, 218, 218, 224, 224, 226, 226, 230, 230, 232, 232, 239, 239, 240, 240, 249, 249, 261, 261, 266, 266, 286, 286, 287, 287, 306, 306, 307, 307, 311, 311, 313, 313, 331, 331, 331, 331, 336, 336, 343, 343, 346, 346, 357, 357], "q = (1/2, 1/2, 1/2)": [59, 59, 64, 64, 68, 68, 76, 76, 80, 80, 83, 83, 85, 85, 86, 86, 87, 87, 88, 88, 98, 98, 103, 103, 103, 103, 106, 106, 108, 108, 110, 110, 119, 119, 121, 121, 125, 125, 127, 127, 132, 132, 138, 138, 141, 141, 141, 141, 151, 151, 157, 157, 164, 164, 166, 166, 200, 200, 202, 202, 214, 214, 216, 216, 219, 219, 224, 224, 226, 226, 230, 230, 232, 232, 235, 235, 243, 243, 249, 249, 262, 262, 265, 265, 287, 287, 287, 287, 306, 306, 307, 307, 311, 311, 313, 313, 330, 330, 331, 331, 336, 336, 343, 343, 346, 346, 357, 357], "q = (1/2, 1/2, 0)": [61, 61, 69, 69, 71, 71, 77, 77, 80, 80, 82, 82, 86, 86, 93, 93, 94, 94, 96, 96, 100, 100, 102, 102, 107, 107, 108, 108, 110, 110, 113, 113, 116, 116, 118, 118, 124, 124, 125, 125, 129, 129, 130, 130, 136, 136, 146, 146, 147, 147, 156, 156, 164, 164, 173, 173, 204, 204, 207, 207, 212, 212, 217, 217, 219, 219, 221, 221, 222, 222, 227, 227, 234, 234, 237, 237, 237, 237, 244, 244, 257, 257, 267, 267, 287, 287, 289, 289, 305, 305, 306, 306, 306, 306, 309, 309, 323, 323, 338, 338, 341, 341, 347, 347, 358, 358, 366, 366], "q = (1/2, 0, 0)": [64, 65, 69, 70, 70, 72, 73, 76, 76, 80, 81, 84, 85, 91, 92, 93, 95, 95, 96, 96, 100, 102, 102, 104, 105, 106, 108, 109, 111, 111, 112, 113, 115, 115, 115, 120, 121, 124, 125, 127, 128, 131, 131, 132, 133, 141, 145, 146, 147, 148, 153, 158, 161, 166, 173, 174, 203, 204, 207, 208, 211, 213, 215, 217, 217, 221, 222, 222, 222, 222, 226, 228, 233, 234, 234, 237, 237, 239, 244, 245, 257, 257, 267, 268, 287, 287, 289, 290, 304, 305, 306, 306, 306, 306, 308, 309, 323, 324, 338, 339, 340, 341, 347, 347, 355, 362, 363, 367], "q = (0, 0, 1/2)": [66, 66, 70, 70, 75, 75, 76, 76, 81, 81, 85, 85, 89, 89, 92, 92, 94, 94, 97, 97, 99, 99, 105, 105, 106, 106, 107, 107, 111, 111, 113, 113, 117, 117, 121, 121, 123, 123, 128, 128, 128, 128, 131, 131, 138, 138, 140, 140, 146, 146, 153, 153, 162, 162, 165, 165, 204, 204, 205, 205, 212, 212, 218, 218, 221, 221, 221, 221, 224, 224, 227, 227, 234, 234, 235, 235, 241, 241, 244, 244, 261, 261, 264, 264, 287, 287, 288, 288, 303, 303, 305, 305, 314, 314, 315, 315, 329, 329, 330, 330, 340, 340, 342, 342, 352, 352, 371, 371], "q = (0, 1/2, 1/2)": [67, 67, 71, 71, 72, 72, 79, 79, 80, 80, 87, 87, 87, 87, 93, 93, 95, 95, 96, 96, 100, 100, 104, 104, 105, 105, 108, 108, 113, 113, 113, 113, 116, 116, 122, 122, 122, 122, 125, 125, 129, 129, 130, 130, 138, 138, 139, 139, 147, 147, 153, 153, 162, 162, 165, 165, 203, 203, 205, 205, 212, 212, 218, 218, 220, 220, 222, 222, 225, 225, 227, 227, 234, 234, 234, 234, 241, 241, 244, 244, 261, 261, 263, 263, 287, 287, 288, 288, 303, 303, 305, 305, 314, 314, 315, 315, 329, 329, 329, 329, 340, 340, 342, 342, 352, 352, 371, 371]}, "dispersion_cm-1": {"(ζ, 0, 0)": {"ζ = 0": [0, 0, 0, 48, 50, 64, 65, 77, 81, 81, 83, 86, 88, 91, 92, 92, 94, 96, "…", 347, 353, 353, 353, 371], "ζ = 1/4*": [39, 40, 56, 56, 57, 60, 65, 80, 82, 83, 86, 87, 90, 90, 91, 93, "…", 349, 351, 356, 360, 370], "ζ = 1/2": [64, 65, 69, 70, 70, 72, 73, 76, 76, 80, 81, 84, 85, 91, 92, "…", 347, 355, 362, 363, 367]}, "(0, ζ, 0)": {"ζ = 0": [0, 0, 0, 48, 50, 64, 65, 77, 81, 81, 83, 86, 88, 91, 92, 92, 94, 96, 96, "…", 340, 353, 353, 354, 354], "ζ = 1/4*": [13, 17, 23, 38, 50, 60, 67, 77, 77, 79, 83, 85, 87, 91, 93, "…", 339, 340, 353, 353, 354, 354], "ζ = 1/2": [26, 26, 34, 34, 46, 46, 69, 69, 81, 81, 85, 85, 89, 89, 91, 91, 95, 95, 100, 100, 101, 101, 103, 103, 104, 104, 109, 109, 112, 112, "…", 333, 333, 339, 339, 340, 340, 353, 353, 354, 354]}, "(0, 0, ζ)": {"ζ = 0": [0, 0, 0, 48, 50, 64, 65, 77, 81, 81, 84, 86, 88, 91, 92, 93, 94, 96, "…", 347, 348, 353, 353, 371], "ζ = 1/4*": [42, 42, 56, 58, 58, 62, 64, 83, 84, 85, 87, 89, 90, 92, 92, "…", 345, 349, 353, 364, 372], "ζ = 1/2": [66, 66, 71, 71, 75, 75, 76, 76, 81, 81, 85, 85, 89, 89, 92, 92, 94, 94, 97, 97, 99, 99, 105, 105, 106, 106, 107, 107, 111, 111, "…", 330, 330, 340, 340, 342, 342, 352, 352, 371, 371]}}, "density_of_states": {"bin_width_cm-1": 20, "percent_of_modes": [0, 0, 2, 6, 12, 13, 9, 6, 4, 0, 8, 10, 4, 3, 4, 7, 5, 5, 1]}, "mean_frequency_cm-1": 188, "mean_frequency_by_element_cm-1": {"Sr": 114, "Ge": 186, "P": 245}, "debye_temperature_of_the_mean_frequency_K": 361, "widest_gap_cm-1": 21, "branch_groups": [{"branches": 56, "range_cm-1": [0, 177], "kinetic_energy_percent": {"Sr": 60, "Ge": 27, "P": 14}}, {"branches": 28, "range_cm-1": [198, 273], "kinetic_energy_percent": {"P": 78, "Ge": 13}}, {"branches": 4, "range_cm-1": [286, 294], "kinetic_energy_percent": {"P": 84, "Ge": 15}}, {"branches": 20, "range_cm-1": [303, 377], "kinetic_energy_percent": {"P": 76, "Ge": 24}}], "zero_point_energy_meV_per_atom": 35.0, "vibrational_free_energy_meV_per_atom": {"50 K": 35, "100 K": 31, "200 K": 14, "298 K": -14, "600 K": -142, "1000 K": -370}, "vibrational_entropy_J_per_K_mol_atoms": {"50 K": 3.1, "100 K": 10.3, "200 K": 22.8, "298 K": 31.6, "600 K": 48.3, "1000 K": 60.9}, "isochoric_heat_capacity_J_per_K_mol_atoms": {"50 K": 6.6, "100 K": 14.4, "200 K": 21.0, "298 K": 23.0, "600 K": 24.4, "1000 K": 24.8}, "isochoric_specific_heat_at_298_K_J_per_g_K": 0.389, "mean_on_site_force_constant_N_per_m": {"Sr": 77, "Ge": 184, "P": 120}, "rms_displacement_along_one_axis_at_298_K_Å": {"Sr": 0.097, "Ge": 0.083, "P": 0.09}, "rms_displacement_along_one_axis_at_0_K_Å": {"Sr": 0.044, "Ge": 0.041, "P": 0.051}, "rms_displacement_by_axis_at_298_K_Å": {"Sr": {"a": 0.097, "b": 0.096, "c": 0.097}, "Ge": {"a": 0.086, "b": 0.082, "c": 0.082}, "P": {"a": 0.089, "b": 0.093, "c": 0.09}}}, "ground_state": {"method": "r²SCAN+rVV10", "program": "dft", "energy_above_hull_meV_per_atom": 0, "magnetic_order": "none"}, "notes_on_the_results": {"notes": ["The zone's boundary is listed only where a wave doubles the cell. The softest mode there has 51% of its kinetic energy on Sr, 27% on Ge and 23% on P."]}, "run_times": {"this_property": ["r²SCAN+rVV10 single point, 247 runs: from 37 s (36 atoms, 48 k-points) to 3.0 min (72 atoms, 24 k-points) on 16 vCPUs, summing to 5.4 h.", "r²SCAN DFPT permittivity and Born charges with their ground state (36 atoms, 24 k-points, further k-points of its own for the field's response): 6.1 min on 16 vCPUs (AMD EPYC).", "phonopy, phonon spectrum and thermal properties from given force constants (36 atoms): 9 s on 4 vCPUs (AMD EPYC).", "phonopy, phonon density of states from given force constants (36 atoms): 3 s on 4 vCPUs (AMD EPYC).", "phonopy, phonon dispersion from given force constants (36 atoms): 2 s on 4 vCPUs (AMD EPYC).", "Together these used 88 vCPU-hours."]}}